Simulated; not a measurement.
{"formula": "HfZrP2", "space_group": "P6_3mc", "property": "relaxed structure and formation energy", "method": {"name": "r²SCAN", "program": "dft", "known_error": "On compounds other than oxides and halides in our tests, it missed measured formation enthalpies by 0.06 eV per atom and volumes by 1.6% on average. Its competing phases and elements may have used any of our builds. Put on one zero, their energies agreed within 0.13 meV per atom in nine of ten, but about one magnetic run in fifty ended in another state."}, "notes": ["A learned potential took the relaxation's first steps, and DFT finished it. No distortion of lower symmetry was looked for, except any that an order of spins or orbitals brings, so the crystal may be unstable against one.", "The values with spin–orbit coupling rest on a further run, with no atom moved. All the others leave it out.", "The hull is built from a list of measured and predicted phases of these elements, in the same method. Most of those were relaxed by a learned potential and then loosely by DFT, which in a few left the potential's cell as it was.", "In our tests the cohesive energies of 22 transition metals missed by 0.4 eV per atom on average, and a compound carries its elements' errors in proportion.", "The states at the Fermi level are averaged over about 0.1 eV.", "A label such as P1 counts that element's sites, in the structure's order.", "The formation energy is relative to hcp Hf, ω-Zr (lower in r²SCAN than its usual form) and black P (measured enthalpies usually start from red P or else from white P, which lies higher).", "Our list of phases has no other structure of this formula, so none was compared."], "values": {"formation_energy_eV_per_atom": -1.501, "energy_above_hull_meV_per_atom": 0, "cohesive_energy_eV_per_atom": 6.21, "band_gap_eV": 0.0, "states_at_fermi_level_per_eV_per_atom": 0.29, "unenhanced_sommerfeld_coefficient_mJ_per_K2_per_mol_of_atoms": 0.68, "density_g_per_cm3": 7.51, "volume_Å3_per_atom": 18.34, "magnetic_order": "none", "formation_energy_with_spin_orbit_eV_per_atom": -1.5, "band_gap_with_spin_orbit_eV": 0.0, "states_at_fermi_level_with_spin_orbit_per_eV_per_atom": 0.29, "dimensions_of_bonding": 3, "is_polar": true, "nearest_neighbours_Å": {"Hf–P": 2.56, "Zr–P": 2.59}, "neighbours": {"Hf": "6 P (3 at 2.56 and 3 at 2.69 Å), 4 Zr (1 at 3.34 and 3 at 3.59 Å) and 6 Hf at 3.69 Å [HfP₆ octahedron]", "Zr": "6 P (3 at 2.59 and 3 at 2.72 Å), 4 Hf (1 at 3.34 and 3 at 3.59 Å) and 6 Zr at 3.69 Å [ZrP₆ octahedron, angles 85 to 92°]", "P1": "3 Hf at 2.56 Å and 3 Zr at 2.59 Å", "P2": "3 Hf at 2.69 Å and 3 Zr at 2.72 Å"}, "lowest_mixture_of_other_formulas": [{"formula": "Hf3ZrP4", "space_group": "P3m1", "share_of_atoms": 0.5, "formation_energy_eV_per_atom": -1.468, "structure_is_from": "OQMD"}, {"formula": "HfZr3P4", "space_group": "P3m1", "share_of_atoms": 0.5, "formation_energy_eV_per_atom": -1.528, "structure_is_from": "OQMD"}], "energy_above_that_mixture_meV_per_atom": -2}, "structure": {"cell": {"a": 3.688, "c": 12.46}, "sites": [["Hf", "2b", "1/3", "2/3", 0], ["Zr", "2b", "1/3", "2/3", 0.2677], ["P", "2a", 0, 0, 0.386], ["P", "2b", "1/3", "2/3", 0.6314]], "relaxed_in": "r²SCAN", "before_relaxation": {"source": "a calculated one from the Open Quantum Materials Database", "space_group": "P6_3mc", "cell": {"a": 3.684, "c": 12.508}, "sites": [["Hf", "2b", "1/3", "2/3", 0], ["Zr", "2b", "1/3", "2/3", 0.2678], ["P", "2a", 0, 0, 0.3863], ["P", "2b", "1/3", "2/3", 0.6318]]}}, "notes_on_the_results": {"notes": ["Through its 6 P, Hf shares a face with 1 Zr, edges with 6 Hf and 3 Zr, and corners with 9 Zr. Through its 6 P, Zr shares a face with 1 Hf, edges with 3 Hf and 6 Zr, and corners with 9 Hf.", "The relaxed crystal is itself among the listed phases, one from OQMD.", "No lower state came from starting with parallel spins.", "Its electrons could fill whole bands, but these overlap the next by at least 1.13 eV."]}, "run_times": {"relaxation_and_ground_state": ["The learned potential PET-MAD, first guess at the structure, which DFT may not use (8 atoms): 19 s on 4 vCPUs (AMD EPYC).", "r²SCAN single point, 5 runs (8 atoms): from 9 s (300 k-points, light settings) to 22 s (784 k-points) on 4 vCPUs (AMD EPYC), summing to 71 s.", "r²SCAN relaxation (8 atoms, 300 k-points, 4 steps): 11 s on 4 vCPUs (AMD EPYC).", "r²SCAN single point with band energies (8 atoms, 484 k-points, bands at 148 k-points): 28 s on 4 vCPUs (AMD EPYC).", "r²SCAN single point with density of states (8 atoms, 192 k-points, 1,536-point k-mesh for the density of states): 19 s on 4 vCPUs (AMD EPYC).", "r²SCAN+SOC single point with density of states (8 atoms, 192 k-points, 1,536-point k-mesh for the density of states): 23 s on 16 vCPUs (AMD EPYC).", "Together these used 16 vCPU-minutes."]}}